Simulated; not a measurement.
{"formula": "MgZr2Nb", "space_group": "P4/mmm", "property": "relaxed structure and formation energy", "method": {"name": "r²SCAN", "program": "dft", "known_error": "On alloys and other crystals with few anions or none in our tests, it missed measured formation enthalpies by 0.05 eV per atom and volumes by 1.5% on average. Its competing phases and elements may have used any of our builds. Put on one zero, their energies agreed within 0.13 meV per atom in nine of ten, but about one magnetic run in fifty ended in another state."}, "notes": ["The hull is built from a list of measured and predicted phases of these elements, in the same method. Most of those were relaxed by a learned potential and then loosely by DFT, which in a few left the potential's cell as it was.", "In our tests the cohesive energies of 22 transition metals missed by 0.4 eV per atom on average, and a compound carries its elements' errors in proportion.", "The states at the Fermi level are averaged over about 0.1 eV.", "The formation energy is relative to hcp Mg, ω-Zr (lower in r²SCAN than its usual form) and bcc Nb.", "Our list of phases has no other structure of this formula, so none was compared."], "caution": "Some of these results are doubtful; see the notes after them.", "structure": {"cell": {"a": 3.519, "c": 6.923}, "sites": [["Mg", "1a", 0, 0, 0], ["Zr", "2h", 0.5, 0.5, 0.2722], ["Nb", "1b", 0, 0, 0.5]], "relaxed_in": "r²SCAN", "before_relaxation": {"source": "a calculated one from the Alexandria database", "space_group": "P4/mmm", "cell": {"a": 3.526, "c": 6.894}, "sites": [["Mg", "1a", 0, 0, 0], ["Zr", "2h", 0.5, 0.5, 0.2705], ["Nb", "1b", 0, 0, 0.5]]}}, "values": {"formation_energy_eV_per_atom": 0.063, "energy_above_hull_meV_per_atom": 74, "cohesive_energy_eV_per_atom": 4.82, "band_gap_eV": 0.0, "states_at_fermi_level_per_eV_per_atom": 0.98, "unenhanced_sommerfeld_coefficient_mJ_per_K2_per_mol_of_atoms": 2.31, "density_g_per_cm3": 5.81, "volume_Å3_per_atom": 21.43, "magnetic_order": "antiferromagnetic", "kind_of_order_is_decided_in_this_method": false, "net_moment_μB_per_formula_unit": 0.0, "dimensions_of_bonding": 3, "is_polar": false, "nearest_neighbours_Å": {"Zr–Nb": 2.95, "Mg–Zr": 3.12}, "neighbours": {"Mg": "8 Zr at 3.12 Å, 2 Nb at 3.46 Å and 4 Mg at 3.52 Å", "Zr": "4 Nb at 2.95 Å, 4 Mg at 3.12 Å and 6 Zr (1 at 3.15, 4 at 3.52 and 1 at 3.77 Å)", "Nb": "8 Zr at 2.95 Å, 2 Mg at 3.46 Å and 4 Nb at 3.52 Å"}, "lowest_mixture_of_other_formulas": [{"formula": "MgZr", "space_group": "P4/nmm", "share_of_atoms": 0.5, "formation_energy_eV_per_atom": -0.023, "structure_is_from": "OQMD"}, {"formula": "Nb", "share_of_atoms": 0.25}, {"formula": "Zr", "share_of_atoms": 0.25}], "energy_above_that_mixture_meV_per_atom": 74}, "notes_on_the_results": {"notes": ["DFT reaches this structure both by itself and after a learned potential has taken the relaxation's first steps. No distortion of lower symmetry was looked for, except any that an order of spins or orbitals brings, so the crystal may be unstable against one.", "The magnetic order is undecided, since the lowest states are too close to rank with confidence. DFT often gives a metal weak moments that the real one lacks, so this one's may not be real."]}, "run_times": {"relaxation_and_ground_state": ["The learned potential PET-MAD, first guess at the structure, which DFT may not use (4 atoms): 10 s on 4 vCPUs (AMD EPYC).", "r²SCAN single point, 14 runs: from 5 s (4 atoms, 392 k-points, light settings) to 15 s (8 atoms, 200 k-points, spin-polarised, light settings) on 4 vCPUs (AMD EPYC), summing to 2.3 min.", "r²SCAN single point (8 atoms, 1,200 k-points, spin-polarised): 17 s on 16 vCPUs (AMD EPYC).", "r²SCAN relaxation, 4 runs (4 atoms): from 8 s (432 k-points, 2 steps) to 14 s (432 k-points, 6 steps) on 4 vCPUs (AMD EPYC), summing to 41 s.", "r²SCAN relaxation, 2 runs: 10 s (4 atoms, 2,400 k-points, 5 steps) and 56 s (8 atoms, 1,200 k-points, spin-polarised, 6 steps) on 16 vCPUs (AMD EPYC).", "r²SCAN single point with band energies (8 atoms, 1,200 k-points, bands at 128 k-points, spin-polarised): 26 s on 16 vCPUs (AMD EPYC).", "Together these used 42 vCPU-minutes."]}}